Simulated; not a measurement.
{"formula": "CsPaH2Cl8", "space_group": "P-1", "property": "Bader charges", "method": {"name": "r²SCAN+rVV10, with Bader's analysis of the density", "program": "our DFT code", "known_error": "In our tests on over 100 crystals, our DFT code's and VASP's mean charges of an element differed by 0.01 e in the median, and by about 0.3 e at most, in perchlorates, where our DFT code's match a calculation with all the electrons."}, "notes": ["Sites are numbered by element in the order of the structure's list, and are given only where an element's atoms differ by 0.05 e or more.", "A Bader charge is not an oxidation state: in a salt it's usually smaller, and in an alloy it also counts how the atoms share the space.", "Our own script averages the atoms' charges, and gives any maximum of the density on a bond between two like atoms of a non-metal or metalloid to those atoms.", "The values leave out spin–orbit coupling.", "The remaining notes are on the crystal's structure and ground state.", "Few compounds of Pa have been made, so a missing competing phase is likelier than usual.", "Where empty 5f levels set the gap, that in r²SCAN+rVV10 can be far narrower than a hybrid functional's, and we haven't tested it against measurement.", "With spin–orbit coupling a gap in r²SCAN+rVV10 is usually too narrow, so it needn't be nearer the real one than the gap without."], "caution": "The crystal's structure or ground state is in some doubt; see the notes after the results.", "structure": {"cell": {"a": 6.46, "b": 6.364, "c": 8.215, "alpha": 81.78, "beta": 104.48, "gamma": 98.45}, "sites": [["Cs", "1a", 0, 0, 0], ["Pa", "1f", 0.5, 0, 0.5], ["H", "2i", 0.1629, 0.589, 0.7302], ["Cl", "2i", 0.2207, 0.5487, 0.8931], ["Cl", "2i", 0.3239, 0.3175, 0.3268], ["Cl", "2i", 0.1293, 0.7758, 0.4516], ["Cl", "2i", 0.5509, 0.8893, 0.2273]], "relaxed_in": "r²SCAN+rVV10", "starting_structure": "a calculated one from the Alexandria database"}, "values": {"mean_charges_e": {"Cs": 0.89, "Pa": 2.67, "H": 0.35, "Cl": -0.53}, "charges_of_unlike_sites_e": {"Cl1": -0.36, "Cl2": -0.58, "Cl3": -0.6, "Cl4": -0.59}, "mean_basin_volumes_Å3": {"Cs": 37.5, "Pa": 17.5, "H": 4.1, "Cl": 32.2}}, "ground_state": {"method": "r²SCAN+rVV10", "program": "our DFT code", "energy_above_hull_meV_per_atom": 8, "magnetic_order": "none"}, "notes_on_the_results": {"notes": ["The remaining notes are on the crystal's structure and ground state.", "The crystal's relaxation moved far from the starting structure.", "The crystal's strongest bonds, judged by their lengths, formed chains before its relaxation, and now form a three-dimensional network."]}, "run_times": {"this_property": ["Our DFT code, r²SCAN+rVV10 single point with Bader charges (12 atoms, 120 k-points): 10 s on 16 vCPUs (AMD EPYC)."]}}